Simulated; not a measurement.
{"material": "amorphous SiO₂/largely crystalline HfO₂ with an oxide layer of 75% In and 25% Ho", "family": "dipole layers between amorphous silica and largely crystalline hafnia", "design": {"dopant": "Ho", "codopant": "In", "share": 75}, "added_cations_1e14_per_cm2": {"Ho": 1.81, "In": 5.44}, "method": "Learned potentials made this structure. NEP89 quenched the two films, and PET-MAD relaxed them, and then, with every mass set to 25 u, melted the middle of the stack at 5000 K, held it at 3200 K for 4.5 ps, cooled it to 1400 K in 9 ps and then to 100 K, and relaxed it. r²SCAN in our DFT code at 500 eV (PAW, Γ point, dipole correction) then relaxed it for up to 12 steps, towards 0.12 eV/Å. Atoms tagged 0 stayed where the potentials put them, and those tagged 2 moved as one body. The undoped stacks' and crystalline oxides' values were calculated beforehand in our DFT code, with the same PAW files. A threshold shift is the vacuum step of a blank, which is the same stack with a layer of HfO₂, less this stack's. The learned potential is poor for open 4f shells, so it melted Y in place of Ho, and only the DFT relaxation tells the two apart. There Ho is trivalent, with its 4f electrons held in the core, so their levels are left out of the gap.", "check_against_measurements": "This method missed its check: for six elements, differences between mean shifts were 0.32 V off, where 0.25 was allowed and predicting no change gives 0.44. That supports a large change's direction, and not its size. The other quantities are unchecked. No measured shift was compared for Ho. No measured shift was compared for In.", "limits": "There is no silicon channel, gate metal or fixed charge, and the layer was put at the interface by hand. The potentials have no explicit long-range electrostatics. PET-MAD's energies favour large dipoles more than r²SCAN's do, so it probably exaggerates differences between layers. The slab's free faces can set its gap. The melt's height is fixed by an assumed volume for each oxide, which the added thickness mostly repeats.", "note": "This is one small glass. Its step scatters from glass to glass by 0.6 to 1.2 V, depending on the layer, so only the mean of many is a prediction. A state's shares are as our DFT code divides it among the atoms, and another division would give other shares.", "caution": "Some of these results are doubtful; see the notes after them.", "zero_of_the_shifts": "The blank only adds HfO₂ to HfO₂, which should shift nothing, yet its vacuum step lies 0.26 ± 0.05 V from that of the stack with no layer, for an unknown cause. So the zero of these shifts is unsure by about that much, and those from the blank were mostly more negative than the measured ones. This layer's mean shift is negative from the blank and positive from the stack with no layer, so the calculation doesn't show which way it moves a threshold.", "threshold_shift_of_all_cells_V": {"mean": -0.193, "standard_error": 0.067, "cells": 126, "mean_from_the_stack_with_no_layer": 0.059}, "r2SCAN": {"vacuum_step_hafnia_less_silica_eV": -0.607, "slab_gap_eV": 1.609, "highest_filled_state_shares": {"O": 0.93, "Si": 0.01, "Hf": 0.0, "Ho": 0.03, "In": 0.02}, "lowest_empty_state_shares": {"O": 0.48, "Si": 0.06, "Hf": 0.0, "Ho": 0.0, "In": 0.46}, "threshold_shift_V": -1.778, "largest_force_left_eV_per_angstrom": 0.711, "dopants": {"Ho": {"effective_coordination_number": 5.48, "oxygen_bond_angstrom": 2.261, "share_of_its_oxygens_on_Si": 0.55, "share_of_its_oxygens_on_Hf": 0.36}, "In": {"effective_coordination_number": 4.58, "oxygen_bond_angstrom": 2.123, "share_of_its_oxygens_on_Si": 0.35, "share_of_its_oxygens_on_Hf": 0.62}}, "Si_O_Si_bridges": 40, "oxygens_on_one_Si": 16, "O_O_bonds": 0}, "structure_from_the_learned_potentials": {"cell_angstrom": [10.5, 10.5, 29.0], "elements": "O Si Si Si O O O Si O O O Si Si O Si O Si Si Si O Si O O Si O O O Si Si O O O O O Si O O Si O O Si O O O O Si O O Si O O O O Si O Si O O O Si Si O O Si O O O O O O O O Hf O O Hf O O O O Hf O O Hf Hf O Hf O O O Hf O Hf O O O O O Hf O Hf O O O Hf O O Hf O O Hf Hf O O Hf O O O O Hf Hf O O O O Hf O Hf O O Hf O O O Hf O O O Hf O Hf O O Hf O O O O O O O O O O Ho In Ho O In In In O In In", "tags": "11100011111001000110111001011001110001011000001100101011000001110010000121212211121221122211111221212111221211112122221122111122221211222222112111111111111111111111", "positions_angstrom": [[1.894, 1.024, 12.964], [3.246, 7.229, 16.348], [6.749, 6.979, 9.083], [1.159, 3.825, 5.936], [6.919, 7.622, 5.951], [6.469, 1.469, 6.173], [10.048, 4.008, 9.847], [9.342, 2.648, 10.395], [9.914, 0.104, 13.016], [8.059, 0.183, 11.116], [4.296, 8.656, 10.969], [8.874, 3.632, 6.261], [10.361, 4.846, 8.436], [4.325, 2.417, 12.734], [3.841, 4.795, 5.74], [1.033, 4.197, 7.522], [7.846, 0.888, 6.85], [7.219, 0.813, 9.916], [4.274, 10.051, 10.123], [4.77, 3.497, 5.34], [5.066, 6.052, 14.34], [9.902, 1.36, 9.637], [1.387, 8.91, 13.134], [8.081, 8.376, 6.835], [1.217, 0.791, 8.172], [7.551, 5.606, 9.406], [1.856, 8.238, 7.353], [5.439, 7.832, 11.854], [0.381, 0.062, 9.364], [8.982, 2.022, 6.554], [10.392, 9.069, 8.805], [9.525, 6.856, 14.522], [6.335, 7.405, 10.567], [2.062, 6.132, 16.102], [2.26, 1.358, 7.07], [3.602, 4.779, 7.339], [3.718, 9.927, 8.563], [8.62, 0.907, 12.505], [2.317, 4.683, 5.147], [7.61, 2.525, 10.077], [3.505, 1.038, 12.662], [7.567, 8.204, 8.395], [1.594, 2.268, 5.921], [10.159, 4.002, 5.31], [4.715, 6.122, 5.418], [6.066, 3.047, 6.224], [4.068, 7.185, 14.947], [5.716, 0.328, 9.934], [0.318, 7.854, 7.829], [0.245, 6.421, 8.602], [0.95, 10.232, 10.826], [8.157, 9.908, 6.294], [4.202, 0.089, 13.848], [4.162, 3.597, 8.281], [9.226, 2.4, 11.988], [9.927, 2.971, 16.384], [7.372, 3.883, 5.699], [3.384, 2.216, 7.882], [7.768, 0.681, 8.436], [3.17, 9.232, 7.187], [5.41, 7.195, 6.428], [4.348, 3.937, 9.836], [6.163, 8.798, 12.9], [0.937, 10.272, 12.478], [5.585, 6.609, 7.943], [2.811, 0.039, 6.293], [3.509, 0.568, 11.09], [9.612, 7.793, 6.708], [8.996, 4.578, 7.584], [4.389, 8.449, 6.496], [5.712, 3.369, 7.796], [6.451, 6.051, 15.156], [4.165, 0.133, 23.424], [4.133, 6.984, 17.715], [5.637, 0.134, 22.039], [3.212, 0.179, 19.73], [2.872, 8.89, 23.796], [8.158, 7.132, 21.845], [7.393, 0.911, 13.519], [6.976, 8.923, 20.088], [0.528, 1.888, 18.7], [8.161, 3.633, 21.846], [9.3, 7.097, 17.655], [4.165, 3.633, 23.427], [6.749, 5.386, 22.331], [4.225, 2.047, 19.691], [6.157, 10.024, 14.458], [5.632, 7.134, 22.037], [0.066, 1.883, 23.847], [0.066, 8.884, 23.85], [8.744, 0.123, 16.399], [9.391, 5.325, 19.62], [8.248, 3.556, 19.687], [6.779, 3.727, 18.197], [1.821, 5.425, 20.281], [2.912, 0.134, 21.838], [5.313, 8.882, 23.852], [4.466, 0.199, 18.038], [9.417, 3.633, 23.427], [4.269, 8.81, 19.65], [1.499, 5.388, 22.325], [1.825, 1.907, 20.24], [7.016, 1.79, 20.102], [7.778, 9.21, 15.396], [1.502, 1.885, 22.324], [0.381, 7.136, 22.034], [6.751, 7.129, 18.078], [6.752, 1.883, 22.332], [9.692, 0.339, 18.222], [9.517, 8.796, 19.708], [5.705, 8.979, 18.197], [8.29, 7.107, 19.577], [5.637, 3.634, 22.04], [6.936, 5.42, 20.134], [1.501, 8.886, 22.323], [0.386, 0.135, 22.034], [0.064, 5.385, 23.85], [5.31, 5.385, 23.853], [1.782, 8.94, 20.193], [3.086, 3.772, 19.73], [9.415, 7.134, 23.427], [8.163, 0.127, 21.846], [4.293, 5.495, 19.92], [1.394, 7.193, 18.398], [6.089, 1.393, 15.854], [8.294, 0.161, 19.765], [2.91, 3.636, 21.843], [9.42, 0.131, 23.426], [8.124, 5.386, 23.8], [8.126, 1.886, 23.802], [0.471, 8.989, 18.304], [2.87, 5.39, 23.796], [5.281, 9.224, 16.161], [9.547, 1.932, 20.12], [6.751, 8.884, 22.33], [2.906, 7.143, 21.841], [0.385, 3.636, 22.034], [2.874, 1.886, 23.796], [4.162, 7.135, 23.425], [5.314, 1.883, 23.853], [2.911, 7.15, 19.75], [3.426, 2.0, 15.812], [8.124, 8.883, 23.803], [5.613, 5.392, 18.46], [4.351, 4.603, 14.665], [1.567, 3.76, 18.345], [8.886, 1.999, 15.647], [1.756, 0.17, 18.303], [0.001, 4.436, 16.021], [7.261, 10.388, 17.929], [5.108, 6.448, 12.703], [10.326, 9.343, 16.334], [0.775, 2.069, 16.584], [9.42, 3.176, 17.955], [0.739, 7.846, 14.855], [0.208, 5.484, 17.978], [2.394, 3.834, 16.231], [4.174, 3.997, 17.788], [5.082, 2.669, 14.608], [5.52, 2.049, 17.943], [6.331, 4.154, 9.921], [2.475, 8.689, 16.358], [3.478, 10.488, 16.081], [8.079, 7.1, 15.842]]}, "structure_after_r2SCAN": {"cell_angstrom": [10.5, 10.5, 29.0], "elements": "O Si Si Si O O O Si O O O Si Si O Si O Si Si Si O Si O O Si O O O Si Si O O O O O Si O O Si O O Si O O O O Si O O Si O O O O Si O Si O O O Si Si O O Si O O O O O O O O Hf O O Hf O O O O Hf O O Hf Hf O Hf O O O Hf O Hf O O O O O Hf O Hf O O O Hf O O Hf O O Hf Hf O O Hf O O O O Hf Hf O O O O Hf O Hf O O Hf O O O Hf O O O Hf O Hf O O Hf O O O O O O O O O O Ho In Ho O In In In O In In", "tags": "11100011111001000110111001011001110001011000001100101011000001110010000121212211121221122211111221212111221211112122221122111122221211222222112111111111111111111111", "positions_angstrom": [[2.034, 1.736, 12.411], [2.991, 8.252, 15.868], [6.652, 7.032, 9.14], [1.159, 3.825, 5.936], [6.919, 7.622, 5.951], [6.469, 1.469, 6.173], [10.077, 4.046, 9.834], [9.294, 2.725, 10.332], [10.212, 0.353, 12.788], [8.027, 0.345, 11.198], [4.132, 9.112, 11.112], [8.874, 3.632, 6.261], [10.361, 4.846, 8.436], [4.707, 3.158, 12.181], [3.841, 4.795, 5.74], [1.033, 4.197, 7.522], [7.846, 0.888, 6.85], [7.26, 0.936, 9.916], [4.266, 10.318, 10.026], [4.77, 3.497, 5.34], [4.892, 6.768, 14.201], [9.871, 1.373, 9.659], [1.843, 9.582, 13.14], [8.081, 8.376, 6.835], [1.217, 0.791, 8.172], [7.144, 5.595, 9.767], [1.856, 8.238, 7.353], [5.435, 8.323, 11.789], [0.378, 0.085, 9.328], [8.982, 2.022, 6.554], [10.392, 9.069, 8.805], [9.026, 8.073, 13.998], [6.163, 7.869, 10.415], [1.808, 7.148, 15.603], [2.26, 1.358, 7.07], [3.602, 4.779, 7.339], [3.718, 9.927, 8.563], [8.818, 1.053, 12.447], [2.317, 4.683, 5.147], [7.572, 2.632, 10.064], [3.663, 1.817, 12.101], [7.567, 8.204, 8.395], [1.594, 2.268, 5.921], [10.159, 4.002, 5.31], [4.715, 6.122, 5.418], [6.066, 3.047, 6.224], [3.919, 7.994, 14.549], [5.801, 0.347, 9.9], [0.318, 7.854, 7.829], [0.245, 6.421, 8.602], [1.192, 10.357, 10.669], [8.157, 9.908, 6.294], [4.337, 0.983, 13.298], [4.162, 3.597, 8.281], [9.279, 2.559, 11.934], [9.74, 4.129, 15.823], [7.372, 3.883, 5.699], [3.384, 2.216, 7.882], [7.768, 0.681, 8.436], [3.17, 9.232, 7.187], [5.41, 7.195, 6.428], [4.123, 4.028, 9.794], [6.158, 9.283, 12.848], [1.271, 10.761, 12.254], [5.585, 6.609, 7.943], [2.811, 0.039, 6.293], [3.63, 1.195, 10.611], [9.612, 7.793, 6.708], [8.996, 4.578, 7.584], [4.389, 8.449, 6.496], [5.712, 3.369, 7.796], [6.098, 6.767, 15.285], [4.028, 1.299, 22.885], [3.8, 7.906, 17.243], [5.5, 1.3, 21.5], [3.098, 1.314, 19.232], [2.735, 10.056, 23.257], [8.02, 8.298, 21.306], [7.857, 1.024, 13.702], [6.86, 10.119, 19.56], [0.388, 3.039, 18.124], [8.023, 4.799, 21.307], [9.066, 7.935, 17.2], [4.028, 4.799, 22.888], [6.612, 6.552, 21.792], [4.108, 3.156, 19.359], [5.924, 10.687, 14.271], [5.495, 8.3, 21.498], [-0.071, 3.049, 23.308], [-0.072, 10.05, 23.31], [8.463, 1.209, 15.909], [9.303, 6.468, 19.286], [8.143, 4.763, 19.19], [6.707, 4.844, 17.672], [1.671, 6.548, 19.706], [2.774, 1.3, 21.299], [5.176, 10.048, 23.313], [4.377, 1.422, 17.57], [9.28, 4.799, 22.888], [4.138, 9.925, 19.022], [1.361, 6.554, 21.786], [1.663, 3.0, 19.674], [6.896, 2.986, 19.614], [7.232, 10.049, 15.786], [1.365, 3.051, 21.785], [0.244, 8.303, 21.495], [6.508, 8.255, 17.682], [6.615, 3.049, 21.793], [9.59, 1.485, 17.657], [9.357, 9.923, 19.076], [5.695, 10.186, 17.695], [8.133, 8.193, 19.082], [5.5, 4.8, 21.501], [6.804, 6.526, 19.592], [1.364, 10.052, 21.783], [0.249, 1.301, 21.494], [-0.074, 6.551, 23.31], [5.173, 6.551, 23.314], [1.656, 10.14, 19.617], [2.992, 4.876, 19.207], [9.278, 8.3, 22.888], [8.026, 1.293, 21.307], [4.163, 6.58, 19.376], [1.16, 8.318, 17.93], [6.041, 2.114, 15.292], [8.244, 1.327, 19.269], [2.772, 4.802, 21.304], [9.283, 1.297, 22.887], [7.986, 6.552, 23.261], [7.989, 3.052, 23.262], [0.376, 10.143, 17.756], [2.732, 6.556, 23.257], [4.722, 10.165, 15.798], [9.426, 3.097, 19.558], [6.613, 10.05, 21.791], [2.768, 8.309, 21.302], [0.247, 4.802, 21.495], [2.736, 3.053, 23.256], [4.025, 8.302, 22.886], [5.176, 3.049, 23.314], [2.777, 8.255, 19.188], [3.125, 2.926, 15.116], [7.986, 10.049, 23.264], [5.445, 6.476, 17.849], [4.114, 5.337, 14.334], [1.472, 4.853, 17.795], [8.634, 3.136, 15.235], [1.705, 1.329, 17.654], [-0.159, 5.533, 15.356], [7.07, 11.825, 17.571], [5.209, 6.909, 12.591], [10.025, 10.359, 15.84], [0.585, 3.198, 16.015], [9.358, 4.441, 17.433], [0.379, 8.765, 14.499], [0.11, 6.529, 17.608], [2.19, 4.854, 15.687], [4.058, 4.959, 17.277], [4.95, 3.458, 14.301], [5.573, 3.109, 17.751], [5.966, 4.14, 10.563], [2.138, 9.673, 15.926], [3.098, 11.538, 15.825], [7.802, 7.999, 15.533]]}, "notes_on_the_results": {"known_limit": "Where our DFT code holds a lanthanide's 4f shell in the core, it uses pslibrary's PAW files with an added f projector. That projector was set by agreement with VASP, so a repeat in VASP isn't wholly independent. "}, "run_times": ["melt and quench of 2 cells with the learned potential PET-MAD, 64 runs (164 atoms): 1,989 to 6,169 s each on 4 vCPUs (AMD EPYC, Intel Xeon).", "r²SCAN relaxation in our DFT code, 128 runs (164 atoms): 141 to 1,187 s each on 16 vCPUs (AMD EPYC, Intel Xeon).", "HSE06 single point in our DFT code, 4 runs (164 atoms): 423 to 1,317 s each on 16 vCPUs (AMD EPYC, Intel Xeon)."]}